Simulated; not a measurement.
{"molecule": "Ir(hfac)(CO)2", "what": "The cross section and rate for the ionisation of dicarbonyl(hexafluoroacetylacetonato)iridium by electrons, with its polarisability, in the gas", "formula": "C7HF6IrO4", "ligands": {"hfac": "hexafluoroacetylacetonato", "CO": "carbonyl"}, "about": "Each species is calculated as one molecule in vacuum, in its lowest form found. Molecules are chosen to fill series, and some have never been made.", "series": ["The ions of Ir(CO)2X, in the gas", "The ions of Ir(hfac)(CO)ₙ, in the gas"], "method": {"structure": "The lowest form found of the neutral, a singlet, from starts that the learned potential OrbMol-v2 proposed. It was relaxed in ωB97X-D3(BJ), in PySCF.", "cross_section": "The binary-encounter-Bethe (BEB) model of Kim and Rudd (Phys. Rev. A 50, 3954), a formula with no fitted constant, on the binding and kinetic energies of Hartree–Fock orbitals from PySCF 2.15.1. Those are in def2-TZVP. The level with the largest share (100%) of the orbital that ωB97X-D3(BJ)'s ion lacks is moved to ωB97M-V's vertical ionisation energy, as is any that lies above that, and the others keep Hartree–Fock's energies, which are often too deep. The rates depend strongly on those levels, so they're rougher than the peak. It's the total over all the ions that a collision gives, but leaves out excitation followed by autoionisation. Orbitals of like energies are listed together. Atoms beyond Ne have that basis uncontracted, and SBKJC core potentials, after Huo and Kim (Chem. Phys. Lett. 319, 576). Ionisation from those cores is left out.", "on_G₀W₀'s_levels": "The same sum, on ωB97X-D3(BJ)'s orbitals in that basis, with their binding energies from PySCF's G₀W₀ (density-fitted, by analytic continuation), and with no level moved. Each estimates a band of the photoelectron spectrum, without spin–orbit coupling, though beyond about 20 eV a real band often breaks up into satellites. Levels that DFT puts deeper than 40 eV only keep DFT's energies, and are marked so. A level's make-up is Löwdin's, in the free atoms' orbitals.", "dipole_and_polarisability": "ωB97M-V without its VV10 term, in PySCF, with all electrons in x2c-TZVPPall and diffuse functions. The polarisability is the electronic part alone, from the dipole in small static fields."}, "checks_against_measurements": ["On 1 measured peak cross section of a transition metal's compound, BEB on Hartree–Fock's levels is off by 0.30 Å² (2.0%), but that is too few to judge. BEB on G₀W₀'s levels is off by 9.7%.", "The rates, and the cross sections away from the peak, aren't checked.", "On 23 measured first photoelectron bands of transition metals' compounds (mostly closed shells), G₀W₀ is off by a mean of 0.25 eV (2.6%) and at most 0.7 eV, which passes the limit of 5% that was set beforehand. Their deeper levels aren't checked.", "On 16 measured polarisabilities (of hydrides, halides, three metallocenes and OsO4), ωB97M-V is off by a mean of 0.31 Å³ (3.6%), which passes the limit of 6% that was set beforehand, as do its trends. It had no case like this one, so this counts as unchecked."], "vertical_ionisation_energy_eV": {"ωB97M-V": 8.92, "PBE0-D3(BJ)": 8.98, "r²SCAN-D4": 9.02, "B2GP-PLYP-D3(BJ)": 9.25}, "Hartree–Fock_orbitals_[binding_eV,kinetic_eV,electrons]": [[10.3, 49.2, 2, "moved to the ionisation energy"], [10.5, 49.4, 2], [11.2, 57.4, 2], [11.7, 46.3, 2], [12.1, 61.2, 2], [13.7, 66.9, 2], [15.2, 62.4, 2], [16.5, 55.3, 2], [16.9, 56.0, 2], [17.4, 51.2, 2], [17.5, 58.0, 2], [17.5, 68.0, 2], [18.1, 52.6, 6], [18.4, 94.6, 4], [18.7, 63.6, 2], [18.8, 73.6, 4], [18.8, 88.3, 6], [19.6, 60.8, 2], [20.0, 80.7, 8], [20.7, 62.5, 2], [21.7, 64.7, 4], [22.4, 67.8, 2], [23.1, 73.8, 8], [23.2, 62.5, 2], [24.3, 60.1, 2], [25.3, 69.1, 2], [27.5, 68.4, 2], [28.8, 63.4, 2], [30.7, 49.8, 2], [39.6, 71.2, 4], [41.4, 77.5, 4], [45.2, 105.0, 8], [47.7, 91.1, 4], [67.3, 59.8, 6], [114.6, 45.6, 2], [309.7, 436.0, 10], [314.1, 436.5, 4], [561.8, 794.4, 8], [717.4, 1013.4, 12]], "BEB_cross_section_Å²": {"10 eV": 0.141, "12 eV": 0.619, "15 eV": 1.89, "20 eV": 4.57, "30 eV": 11.8, "50 eV": 20.0, "70 eV": 23.3, "100 eV": 24.6, "200 eV": 22.0, "500 eV": 14.2, "1000 eV": 8.99}, "its_peak": {"eV": 104, "Å²": 24.6}, "BEB_rate_coefficient_for_Maxwellian_electrons_m³_per_s": {"kT = 2 eV": {"value": 3.5e-16, "with_the_methods'_highest_and_lowest_ionisation_energies": [3.1e-16, 3.5e-16]}, "kT = 3 eV": {"value": 2.8e-15, "with_the_methods'_highest_and_lowest_ionisation_energies": [2.6e-15, 2.8e-15]}, "kT = 5 eV": {"value": 1.9e-14, "with_the_methods'_highest_and_lowest_ionisation_energies": [1.9e-14, 1.9e-14]}, "kT = 10 eV": {"value": 1.2e-13, "with_the_methods'_highest_and_lowest_ionisation_energies": [1.2e-13, 1.2e-13]}}, "on_G₀W₀'s_levels": {"G₀W₀_levels_[binding_eV,kinetic_eV,electrons,make-up]": [[8.9, 48.6, 2, "77% Ir 5d, 20% Ir 6s"], [9.6, 54.6, 2, "37% Ir 5d, 33% O 2p"], [9.8, 57.4, 2, "78% Ir 5d"], [10.6, 63.1, 2, "60% Ir 5d, 32% O 2p"], [10.8, 47.2, 2, "40% Ir 5d, 38% C 2p"], [11.9, 69.5, 2, "54% O 2p, 24% C 2p"], [13.1, 65.8, 2, "47% O 2p"], [14.8, 70.9, 2, "47% O 2p, 37% F 2p"], [15.2, 68.7, 2, "41% F 2p, 23% C 2p"], [15.3, 79.2, 2, "59% F 2p, 22% O 2p"], [15.7, 91.2, 6, "90% F 2p"], [16.1, 56.3, 4, "62% O 2p, 26% C 2p"], [16.2, 66.0, 2, "30% O 2p, 30% F 2p"], [16.3, 84.8, 6, "80% F 2p"], [16.4, 54.0, 2, "55% O 2p, 30% C 2p"], [16.4, 67.4, 2, "50% F 2p, 25% O 2p"], [16.8, 63.6, 2, "34% O 2p, 20% F 2p"], [16.9, 54.4, 2, "34% O 2p, 32% C 2p"], [17.1, 68.3, 2, "63% F 2p"], [17.2, 80.0, 6, "82% F 2p"], [17.3, 56.2, 2, "39% O 2p, 23% C 2p"], [18.2, 60.6, 2, "38% O 2p, 34% C 2p"], [18.9, 61.8, 2, "46% O 2p"], [19.0, 64.5, 2, "31% F 2p, 28% O 2p"], [19.5, 65.4, 2, "29% O 2p, 24% C 2s"], [20.3, 55.3, 2, "27% C 2p"], [20.7, 75.4, 8, "68% F 2p"], [21.4, 60.5, 2, "35% F 2p, 29% C 2p"], [22.5, 72.9, 2, "48% F 2p, 20% C 2p"], [24.1, 69.6, 2, "33% F 2p, 23% C 2p"], [25.0, 63.7, 2, "30% C 2p, 26% C 2s"], [26.1, 50.8, 2, "48% C 2s, 30% C 2p"], [33.3, 72.1, 4, "57% O 2s"], [35.2, 78.6, 4, "57% O 2s"], [38.6, 105.4, 8, "81% F 2s"], [40.2, 89.3, 4, "68% F 2s, 21% C 2s", "DFT's"], [59.6, 60.8, 2, "100% Ir 5p", "DFT's"], [60.9, 60.2, 4, "98% Ir 5p", "DFT's"], [103.6, 46.7, 2, "96% Ir 5s", "DFT's"], [283.1, 435.4, 10, "99% C 1s", "DFT's"], [287.3, 435.9, 4, "100% C 1s", "DFT's"], [525.3, 793.8, 8, "100% O 1s", "DFT's"], [675.4, 1012.8, 12, "100% F 1s", "DFT's"]], "BEB_cross_section_Å²": {"10 eV": 0.208, "12 eV": 1.11, "15 eV": 2.77, "20 eV": 7.12, "30 eV": 16.0, "50 eV": 25.2, "70 eV": 28.6, "100 eV": 29.7, "200 eV": 26.0, "500 eV": 16.6, "1000 eV": 10.4}, "its_peak": {"eV": 98, "Å²": 29.7}, "BEB_rate_coefficient_for_Maxwellian_electrons_m³_per_s": {"kT = 2 eV": 5.5e-16, "kT = 3 eV": 4.2e-15, "kT = 5 eV": 2.8e-14, "kT = 10 eV": 1.6e-13}, "agreement": "Its first level, at 8.89 eV, is 2% below ωB97M-V's vertical ionisation energy without its spin–orbit shift. Its peak is 21% above that on Hartree–Fock's levels, and its rate at kT = 3 eV is 54% above theirs."}, "in_ωB97M-V": {"dipole_moment_D": 0.44, "mean_polarisability_Å³": 21.0}, "atoms_in_ωB97X-D3(BJ)_Å": "Ir 0.000 0.000 0.000; F 2.238 -4.487 1.964; C 1.767 -3.268 2.270; F 2.750 -2.580 2.865; F 0.765 -3.418 3.147; C 1.270 -2.504 1.023; O 0.784 -1.375 1.308; C 1.402 -3.095 -0.237; C 0.979 -2.449 -1.401; C 1.153 -3.157 -2.763; F 1.718 -4.367 -2.639; F -0.041 -3.314 -3.352; F 1.927 -2.416 -3.568; O 0.444 -1.312 -1.514; H 1.846 -4.084 -0.313; C -0.385 1.163 1.388; O -0.617 1.872 2.252; C -0.702 1.213 -1.209; O -1.131 1.950 -1.967", "run_times": ["ωB97X-D3(BJ) relaxations of a neutral species, with its vibrations, and its single points in four functionals and with spin–orbit coupling, and its ions at that structure, its Hartree–Fock orbitals and its dipole in small fields, in PySCF (19 atoms): 2,971 s on 32 vCPUs (AMD EPYC).", "ωB97X-D3(BJ) single points of a neutral and its cation, with the neutral's Hartree–Fock orbitals and G0W0 levels, in PySCF (19 atoms): 834 s on 32 vCPUs (AMD EPYC)."]}